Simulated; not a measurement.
{"formula": "KMnF3", "space_group": "Pm-3m", "property": "relaxed structure and ground state", "method": {"name": "vdW-DF3-opt2", "program": "VASP 6.6.1", "in_general": "The crystal is relaxed with density functional theory in VASP, a plane-wave PAW code, using vdW-DF3-opt2, a nonlocal van der Waals functional, with spin. DFT starts from a learned potential's guess (PET-MAD or PET-OMat) where that lies near the starting structure, and from the starting structure too where the guess goes far. A few collinear magnetic orders are tried wherever a moment survives, and the relaxation keeps the starting symmetry unless such an order lowers it. All this is at 0 K, for perfectly ordered crystals, without zero-point energy, spin–orbit coupling or a Hubbard U. VASP gives the energies, forces and stresses, and our own optimiser moves the atoms and the cell, with the stress corrected for the finite cutoff.", "caveats": ["This functional's exchange is a GGA's, which makes a magnetic insulator's gap far too narrow, or closes it. In our test rev-vdW-DF2 gave NiCl₂ 1.0 eV, where HSE06 gave 4.2."]}, "notes": ["This functional's exchange is a GGA's, which makes a magnetic insulator's gap far too narrow, or closes it. In our test rev-vdW-DF2 gave NiCl₂ 1.0 eV, where HSE06 gave 4.2."], "values": {"volume_Å3_per_atom": 14.61, "density_g_per_cm3": 3.43, "formation_energy_eV_per_atom": -2.693, "band_gap_eV": 2.33, "least_direct_gap_eV": 2.51, "magnetic_order": "antiferromagnetic", "net_spin_moment_μB_per_formula_unit": 0.0, "largest_atomic_spin_moment_μB": 4.09}, "structure": {"cell": {"a": 4.18}, "sites": [["K", "1a", 0, 0, 0], ["Mn", "1b", 0.5, 0.5, 0.5], ["F", "3c", 0, 0.5, 0.5]], "relaxed_in": "vdW-DF3-opt2", "starting_structure": "a measured one from the Crystallography Open Database", "before_relaxation": {"space_group": "Pm-3m", "cell": {"a": 4.189}, "sites": [["K", "1a", 0, 0, 0], ["Mn", "1b", 0.5, 0.5, 0.5], ["F", "3c", 0, 0.5, 0.5]]}}, "measured": ["Measured at 298 K: a = 4.189 Å (Ivanov et al., Acta Crystallographica B, 2004; COD 2102562). The relaxed volume is 0.6% smaller."], "notes_on_the_results": {"notes": ["Relaxed KMnF₃: space group Pm-3m, 5 atoms in the primitive cell, 14.61 Å³ per atom, 3.43 g/cm³", "Neighbours: K has 12 F at 2.96 Å [KF₁₂ cuboctahedron]. Mn has 6 F at 2.09 Å [MnF₆ octahedron]. F has 2 Mn at 2.09 Å (180° apart) and 4 K at 2.96 Å. The shortest K–Mn distance is 3.62 Å.", "Formation energy: −2.693 eV per atom, from bcc K (space group Im-3m), antiferromagnetic fcc Mn (space group Fm-3m, not its usual form) and F₂ molecules.", "Magnetism: antiferromagnetic, with no net moment. Spins are opposed in all of the Mn–Mn pairs at 4.18 Å and in none at 5.91 Å. The spins form alternating (111) layers, 2.4 Å apart. The pairs that F bridges at over 140° are Mn–F–Mn at 4.18 Å (180°), all opposed. The moments within atomic spheres, whose radii are about 0.4 of each atom's shortest bond and so grow with it, are Mn ±4.09 μB.", "This is the lowest state found from four collinear starts. On the structure relaxed from parallel spins, rougher runs with fewer k-points give the states these energies in meV per Mn, by the share of Mn–Mn pairs that are opposed: this order (all at 4.19 Å), −91; 2/3 at 4.19 Å, −64; 1/3 at 4.19 Å, −31; parallel, 0. With each relaxed and with the full k-points, this state lies 88 meV per Mn below parallel spins.", "Band gap (vdW-DF3-opt2): 2.33 eV, indirect. The least direct gap is 2.51 eV. That is in the zone of the magnetic cell, which is twice as large as the crystal's primitive cell and folds its bands."]}, "run_times": {"this_calculation": ["VASP, vdW-DF3-opt2 single point, 9 runs (spin-polarised): from 19 s (5 atoms, 54 k-points, light settings) to 83 s (10 atoms, 5×5×5 k-mesh) on 16 vCPUs, summing to 5.7 min.", "The learned potential PET-OMat, finite-difference Hessian to precondition DFT's relaxation, 2 runs: 9 s (5 atoms) and 10 s (10 atoms) on 4 vCPUs (AMD EPYC).", "VASP, vdW-DF3-opt2 relaxation, 2 runs (spin-polarised, 3 steps): 48 s (5 atoms, 54 k-points) and 2.2 min (10 atoms, 3×3×3 k-mesh) on 16 vCPUs.", "VASP, vdW-DF3-opt2 single point with band energies (10 atoms, 5×5×5 k-mesh, bands at 45 k-points, spin-polarised): 3.3 min on 16 vCPUs (AMD EPYC).", "Together these used 3.2 vCPU-hours."]}}